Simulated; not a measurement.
{"material": "amorphous Ge₃₂Si₂₆Ti₂₂Ta₂₀ oxide", "nominal_atomic_percent": {"Ge": 10.32, "O": 67.74, "Si": 8.39, "Ta": 6.45, "Ti": 7.1}, "how_its_cells_were_made": "The learned potential PET-MAD-S 1.6 cooled 6 melts of about 98 atoms (starting temperature 3600 to 4100 K) at 79 to 89 K/ps, with its pressure corrected to DFT's, to 45% of their starting temperature, and then to 300 K in a few ps. VASP, in r²SCAN+rVV10 without spin, then relaxed each glass's atoms and volume at 0 K. Springs kept the hot anions from pairing. So fast a quench leaves more disorder than a real glass has, and the composition may really crystallise or unmix.", "cell": "Number 5 of 6. One cell's values scatter about the glass's.", "atoms_in_the_cell": {"Ge": 10, "O": 70, "Si": 8, "Ta": 8, "Ti": 7}, "structure": {"method": "A learned potential's quench, last relaxed in r²SCAN+rVV10 by our DFT code.", "cubic_cell_side_angstrom": 11.413, "positions_angstrom": {"Ge": [[9.19, 10.35, 1.79], [4.02, 10.49, 2.15], [8.94, 11.21, 8.92], [0.36, 7.5, 2.18], [7.33, 8.31, 11.38], [0.42, 9.43, 11.39], [2.87, 2.04, 1.42], [2.67, 7.49, 6.67], [7.63, 0.92, 0.2], [3.09, 10.04, 4.92]], "O": [[7.74, 0.33, 4.68], [8.72, 11.31, 10.66], [8.58, 5.45, 5.97], [11.22, 8.59, 10.0], [10.54, 1.67, 2.98], [1.9, 4.67, 6.22], [1.41, 10.57, 4.84], [3.34, 9.35, 3.3], [3.21, 3.44, 8.18], [5.61, 10.95, 2.72], [1.31, 8.29, 0.96], [6.35, 9.4, 10.45], [8.98, 2.91, 5.01], [3.8, 6.74, 7.79], [6.56, 6.96, 0.76], [10.58, 3.3, 7.31], [8.24, 4.32, 8.63], [11.11, 6.14, 5.08], [5.73, 4.53, 3.44], [2.28, 7.05, 5.07], [6.18, 9.72, 5.31], [0.0, 8.58, 3.49], [6.56, 2.37, 9.35], [9.36, 9.57, 8.42], [3.27, 9.14, 6.41], [10.71, 10.25, 0.99], [8.14, 9.02, 1.36], [2.33, 5.32, 10.12], [10.44, 0.22, 5.61], [1.25, 2.61, 1.63], [9.7, 10.53, 3.47], [7.94, 2.6, 0.13], [7.3, 8.07, 7.61], [1.1, 6.07, 2.67], [7.27, 11.36, 8.37], [10.34, 0.74, 8.52], [4.1, 0.0, 5.05], [10.5, 3.99, 1.8], [3.15, 4.86, 3.66], [1.46, 2.12, 6.67], [5.9, 4.76, 10.72], [6.47, 3.87, 5.98], [4.44, 5.47, 1.39], [8.26, 0.42, 1.77], [8.12, 2.0, 7.28], [5.78, 1.89, 4.38], [10.92, 8.75, 6.21], [2.89, 0.4, 1.95], [8.36, 7.71, 10.1], [4.13, 2.92, 2.19], [9.81, 7.2, 7.9], [2.65, 8.72, 9.6], [10.23, 6.99, 1.44], [4.29, 9.83, 0.57], [5.57, 1.56, 7.0], [3.12, 2.44, 11.14], [8.5, 5.06, 11.39], [1.89, 1.08, 8.96], [8.24, 5.4, 3.12], [5.96, 0.43, 0.0], [0.59, 3.68, 3.97], [4.28, 10.93, 9.59], [1.48, 10.75, 10.93], [4.51, 6.96, 10.59], [1.27, 7.34, 7.78], [1.05, 10.12, 8.02], [3.87, 3.06, 5.71], [6.18, 6.74, 5.05], [0.54, 3.18, 9.47], [8.66, 8.05, 5.07]], "Si": [[4.32, 4.46, 2.65], [0.04, 2.95, 2.65], [8.59, 8.1, 8.56], [5.23, 10.51, 10.84], [5.35, 6.01, 0.17], [2.59, 3.28, 6.65], [5.41, 2.6, 5.76], [6.79, 1.47, 8.05]], "Ta": [[9.34, 1.17, 4.43], [11.1, 9.93, 4.77], [8.86, 3.7, 6.95], [7.03, 5.18, 4.61], [9.3, 5.36, 1.56], [2.32, 3.5, 9.8], [2.39, 10.71, 9.3], [1.48, 5.35, 4.45]], "Ti": [[0.29, 1.9, 8.09], [5.88, 0.04, 4.42], [7.38, 3.83, 10.23], [6.98, 8.27, 5.79], [9.86, 6.97, 5.96], [0.04, 8.63, 8.18], [3.1, 6.99, 9.47]]}}, "density": {"method": "The volume that VASP's r²SCAN+rVV10 gave after the learned potential's quench.", "known_error": "It was 4% from the measured density (root mean square) in 45 oxide glasses and dense films.", "g_per_cm3": 4.3}, "thermal_conductivity": {"method": "Calculated by the harmonic theory of Allen and Feldman, in r²SCAN+rVV10 without spin, by our plane-wave PAW DFT code. That relaxed the cell's atoms again at its volume, to 0.003 eV/Å, and found its force constants by perturbation theory, at 500 eV and Γ. They were interpolated to 4×4×4 wavevectors, with the long-ranged forces of the Born charges. A mode's diffusivity sums its couplings to the others by the heat flux, and we gave that sum's delta function a Gaussian's standard deviation of 1.2 meV, which is four spacings of the lower half of the modes. The modes have Bose–Einstein statistics, and the structure is frozen at every temperature. Anharmonicity, the long free paths of sound waves, any electrons' heat and a film's interfaces are left out.", "known_error": "It usually reads low, and it failed its check on films. For about 55 bulk oxide glasses at room temperature, it gave a median 0.8 of the measured value, and 0.65 to 1.1 for eight in ten. About a quarter of those were measured as diffusivities, which we multiplied by our own heat capacities. For 19 oxide and nitride films the median was 0.8 too, but that range was 0.5 to 1.6, and it predicted the changes between one laboratory's films no better than assuming none. In–Zn and In–Ga–Zn oxides read 0.45 to 0.75, and no oxide of Hf or Zr could be checked. Other temperatures are nearly unchecked, and the cold values can be much lower still, as Si₃N₄'s was at 100 K.", "at_300_k_w_per_m_k": 0.634, "along_x_y_and_z_at_300_k_w_per_m_k": [0.655, 0.619, 0.629], "by_temperature_w_per_m_k": {"100 K": 0.363, "150 K": 0.471, "200 K": 0.542, "250 K": 0.594, "300 K": 0.634, "400 K": 0.69, "500 K": 0.725, "600 K": 0.747}}, "dielectric_response": {"method": "Perturbation theory in r²SCAN+rVV10 by our DFT code, on a shifted 2×2×2 mesh, with the ions' part from the harmonic modes at Γ. One soft mode can dominate that part in a cell.", "known_error": "These weren't themselves checked against measurements. In 356 oxide cells both constants were a median 2% above those of a method in VASP, whose static constant erred by about 25% against measured oxides. That one was 1.6 to 1.8 times too high for five of nine films with much La or Zr, and only 0.4 to 0.6 of the four highest measured constants, those of Nb₂O₅, SrTa₂O₆, LaLuO₃ and a bismuth borate.", "electronic_dielectric_constant": 3.24, "static_dielectric_constant": 9.37, "mean_born_charges_e": {"Ge": 3.57, "O": -2.02, "Si": 3.78, "Ta": 5.48, "Ti": 4.55}}, "run_times": ["r²SCAN+rVV10 relaxation, perturbation theory with a field and Allen–Feldman sums in our DFT code (103 atoms): 679 s on 16 vCPUs (AMD EPYC)."]}